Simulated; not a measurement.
{"formula": "TlPb2PuBr8", "space_group": "P2/m", "property": "orbital make-up of the electronic states", "method": {"name": "r²SCAN+U (U = 1 eV on Pu), with Löwdin's projections of the states", "program": "dft", "known_error": "We haven't tested it with a U on an f shell, and without a U another choice of orbitals often changes a share by 10 to 60% of itself, and typically moves a centre by 0.1 eV, or by 0.3 for an early metal's d and 0.7 for a metal's p."}, "notes": ["The DFT code projects the states on free atoms' orbitals, made orthogonal by Löwdin's method, and our own script averages over energy, so counts and shares are approximate.", "A shell's centre is the mean energy of the middle 80% of its filled states, over all its element's atoms, and its marks are the means around their 10% and 90% points. Its count includes its share of the bonds, so a formally empty shell has one too.", "Energies are from the valence-band top, and states are counted down to −12 eV, or −17 for Tl 6s, Tl 6p, Pb 6s, Pb 6p, Pu 6d and Br 4p. A shell may have gaps between its marks, so its centre is a mean and needn't be a level. Weight in a distant band can pull a mark far out, and the centre too.", "The U lowers the filled states of the shell that it acts on and raises the empty ones, so these figures depend on its size.", "In reality the 5f states of Pu are much changed by spin–orbit coupling and by correlation, which are left out, so their figures are only a rough guide.", "The shares of the highest filled and the lowest empty state are means over any states that are degenerate with them. Those within 0.3 eV can differ, since a flatter band nearby can outweigh that state.", "The rest of the states lies in shells that aren't named, such as most elements' outer s, or in no orbital, as between the atoms. Most metals' empty p shells aren't projected on, so their neighbours' counts and shares take in part of that weight.", "The d shell of Pu is wide enough to take in part of the neighbours' states, so its weight in the filled states can be too high.", "These states are calculated without spin–orbit coupling, which would split Br 4p, Pb 6p and Tl 6p.", "The remaining notes are on the crystal's structure and ground state.", "With spin–orbit coupling a gap in r²SCAN+U is usually too narrow, so it needn't be nearer the real one than the gap without.", "r²SCAN+U can choose the wrong magnetic order, or give one to a crystal that really has none."], "caution": "The crystal's structure or ground state is in some doubt; see the notes after the results.", "structure": {"cell": {"a": 6.921, "b": 9.202, "c": 7.185, "beta": 90.63}, "sites": [["Tl", "1a", 0, 0, 0], ["Pb", "2l", 0.5, 0.2467, 0.5], ["Pu", "1b", 0, 0.5, 0], ["Br", "2m", 0.2636, 0, 0.6286], ["Br", "2n", 0.2393, 0.5, 0.6686], ["Br", "4o", 0.2506, 0.2777, 0.1505]], "relaxed_in": "r²SCAN+U (U = 1 eV on Pu)", "starting_structure": "a calculated one from the Alexandria database"}, "values": {"filled_shells": {"Tl 6s": {"electrons_per_atom": 2.0, "centre_eV": -3.44, "lower_mark_eV": -4.6, "upper_mark_eV": -0.5}, "Tl 6p": {"electrons_per_atom": 0.8, "centre_eV": null, "lower_mark_eV": null, "upper_mark_eV": -1.5}, "Pb 6s": {"electrons_per_atom": 2.0, "centre_eV": -6.96, "lower_mark_eV": -7.9, "upper_mark_eV": -1.4}, "Pb 6p": {"electrons_per_atom": 1.3, "centre_eV": null, "lower_mark_eV": null, "upper_mark_eV": -1.9}, "Pu 6d": {"electrons_per_atom": 1.8, "centre_eV": null, "lower_mark_eV": null, "upper_mark_eV": -1.5}, "Pu 5f": {"electrons_per_atom": 5.2, "centre_eV": -0.71, "lower_mark_eV": -2.0, "upper_mark_eV": -0.1}, "Br 4p": {"electrons_per_atom": 5.4, "centre_eV": -1.96, "lower_mark_eV": -3.2, "upper_mark_eV": -1.0}}, "shares_within_0.3_eV_of_the_valence_band_top_percent": {"Pu 5f": 78, "Br 4p": 17, "Tl 6s": 2, "Pb 6s": 1, "the rest": 1}, "shares_within_0.3_eV_of_the_conduction_band_bottom_percent": {"Pu 5f": 91, "Br 4p": 6, "Pb 6p": 1, "the rest": 1}, "shares_of_the_highest_filled_state_percent": {"Br 4p": 49, "Pu 5f": 33, "Tl 6s": 12, "Pb 6s": 5, "the rest": 1}, "shares_of_the_lowest_empty_state_percent": {"Pu 5f": 92, "Br 4p": 5, "Pb 6p": 2, "the rest": 1}, "other_spins_edge_below_the_valence_band_top_eV": 0.22, "other_spins_edge_above_the_conduction_band_bottom_eV": 1.11, "top_and_bottom_have_opposite_spins": false}, "ground_state": {"method": "r²SCAN+U", "program": "dft", "energy_above_hull_meV_per_atom": 43, "magnetic_order": "ferromagnetic", "kind_of_order_is_decided_in_this_method": false}, "notes_on_the_results": {"notes": ["Part of Tl 6p lies far down, among the s bands, which pull its lower mark down to −14.2 eV, and can pull its centre too, which comes out at −4.24 eV, so neither is given as a value.", "Part of Pb 6p lies far down, among the s bands, which pull its lower mark down to −13.7 eV, and can pull its centre too, which comes out at −3.88 eV, so neither is given as a value.", "Part of Pu 6d lies far down, among the s bands, which pull its lower mark down to −14.3 eV, and can pull its centre too, which comes out at −4.64 eV, so neither is given as a value.", "The remaining notes are on the crystal's structure and ground state.", "The ground state's moments on plutonium are the spins alone, without the orbital moments that spin–orbit coupling brings. The real moments on plutonium, and their order, may be quite different, or they may vanish.", "The magnetic order is undecided, since the lowest states are too close to rank with confidence.", "The gap depends on the order: in r²SCAN+U and on the same k-points, another state, with opposed spins and no net moment, has a gap that is 0.07 eV wider.", "An order of the f orbitals strains the crystal by up to 0.4% and shifts atoms by up to 0.02 Å, which is averaged out in the structure that is given.", "The electrons with a U may settle in several states, and this is the lowest that a search found in this cell."]}, "run_times": {"this_property": ["r²SCAN+U single point with density of states (12 atoms, 48 k-points, 384-point k-mesh for the density of states, spin-polarised): 2.4 min on 16 vCPUs (Intel Xeon)."]}}